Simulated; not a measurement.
{"material": "amorphous Sn₃₈Zn₃₄Ga₂₈ oxide", "family": "amorphous oxide semiconductors", "design": {"base": "Sn", "second": "Zn", "second_percent": 34, "third": "Ga", "third_percent": 28, "fourth": null, "fourth_percent": 0}, "nominal_atomic_percent": {"Ga": 11.11, "O": 60.32, "Sn": 15.08, "Zn": 13.49}, "method": "One cell of this glass, which learned potentials quenched from the melt and DFT then relaxed. One cell's values scatter about the glass's. Springs kept the hot anions from pairing. So fast a quench leaves more disorder than a real glass has, and the composition may really crystallise or unmix. VASP then calculated the cells in r²SCAN+rVV10 at one k-point, without spin. A cell counts as relaxed if no force is over 0.15 eV/Å. A learned potential proposes how the ions follow a strain or a field, and directions in which it slides are pinned. That can leave one cell's modulus a fifth too high. The moduli are Voigt's averages, an upper bound. Neighbours are counted within 1.32 times the cation's usual distance to its three nearest anions, and their means are over the cations. The mean bond length averages each kind of bond's median. The formation energy is from the elements' crystals and molecules, whose runs had their own cutoff and k-meshes, with no correction. The electrons' responses are plain r²SCAN's. ε∞ is from our DFT code, by perturbation theory on a 3×3×3 mesh, with the cells as VASP had relaxed them. The ions' part of κ is VASP's, with Born charges from a finite field at one k-point. The spectrum is VASP's, of independent electrons on a 3×3×3 mesh, with the empty bands raised by HSE06's shift. Tauc's line is fitted where α is 30,000 to 200,000 per cm, and no gap is given where it ends well below the cells' lowest transitions. The index is at 633 nm, from our DFT code's ε∞, with that spectrum's dispersion.", "check_against_measurements": {"summary": "Against measurements on dense films and bulk glasses of oxides and oxynitrides, this method's mean error, and its root-mean-square error in a change, were: density 1% low and 5% (45 cases); Young's modulus 18% low and 21% (29 cases); index 1% high and 3% (34 cases); dielectric constant κ 3% low and 37% (76 cases); Tauc gap 13% low and 23% (31 cases, and 1 with no value). Over amorphous materials of all sorts, they were 1% high and 2% for 50 bond lengths, and 1% high and 13% for 53 coordination numbers. No formation energy or thermal conductivity was compared. Those cases had ε∞ from VASP's finite field at one k-point, so the index and κ with our DFT code's ε∞ haven't been compared with measurements.", "properties": {"density": {"bar": "met", "least_change_taken_as_resolved": "12%"}, "Young's modulus": {"bar": "missed, with an error in a change of 21% (23% among films), against a bar of 11% and 64% for predicting no change", "least_change_taken_as_resolved": "26%"}, "refractive index": {"bar": "missed, with an error in a change of 4.1% among films, against a bar of 3.5% and 19% for predicting no change", "least_change_taken_as_resolved": "7%"}, "dielectric constant κ": {"bar": "missed, with an error in a change of 37% (45% among films), against a bar of 15% and 90% for predicting no change", "least_change_taken_as_resolved": "57%"}, "mean bond length": {"bar": "missed, with an error in a change of 2.7% among films, against a bar of 2% and 22% for predicting no change", "least_change_taken_as_resolved": "4%"}, "mean coordination number": {"bar": "missed, with an error in a change of 13% (15% among films), against a bar of 10% and 69% for predicting no change", "least_change_taken_as_resolved": "17%"}}}, "atoms_in_the_cell": {"Ga": 10, "O": 58, "Sn": 15, "Zn": 13}, "density_g_per_cm3": 6.103, "youngs_modulus_gpa": 119.209, "mean_coordination": 5.184, "mean_bond_length_angstrom": 2.013, "formation_energy_ev_per_atom": -1.772, "static_dielectric_constant": 14.934, "refractive_index": 2.091, "bulk_modulus_gpa": 122.189, "shear_modulus_gpa": 44.567, "electronic_dielectric_constant": 4.173, "hse06_gap_between_levels_at_gamma_ev": 2.448, "failures": [], "structure_from_the_learned_potential": {"cubic_cell_side_angstrom": 10.557, "positions_angstrom": {"Ga": [[1.254, 0.824, 0.436], [7.789, 4.795, 1.963], [4.984, 7.982, 0.181], [2.122, 3.538, 9.326], [2.498, 3.491, 5.699], [7.057, 1.146, 8.352], [1.955, 6.184, 0.71], [10.16, 5.65, 8.758], [6.921, 7.945, 2.262], [0.348, 3.813, 2.258]], "O": [[1.449, 0.322, 5.665], [2.307, 1.731, 9.547], [7.193, 6.072, 5.272], [3.282, 10.382, 7.471], [5.108, 9.034, 1.912], [6.612, 4.121, 0.63], [4.394, 9.286, 9.649], [0.145, 3.84, 8.991], [4.262, 0.787, 3.705], [8.981, 6.016, 2.91], [9.781, 8.485, 4.396], [4.881, 6.931, 4.561], [8.27, 5.988, 8.851], [10.364, 1.132, 8.277], [8.595, 8.867, 1.968], [3.166, 4.005, 7.823], [8.417, 3.878, 6.237], [1.009, 5.535, 2.166], [6.984, 8.814, 3.922], [1.547, 9.961, 9.778], [10.203, 5.976, 6.981], [5.005, 6.23, 9.99], [10.045, 0.662, 3.178], [10.038, 3.439, 3.833], [5.123, 9.421, 6.051], [9.932, 0.875, 0.456], [4.375, 4.008, 2.623], [6.885, 8.057, 0.149], [7.449, 10.111, 9.039], [0.811, 6.496, 9.839], [3.369, 4.97, 5.113], [5.405, 1.828, 9.046], [1.486, 2.614, 1.398], [3.585, 2.039, 6.167], [6.418, 1.502, 6.685], [4.574, 1.495, 1.094], [2.054, 2.646, 3.999], [2.911, 8.828, 4.325], [8.178, 2.582, 8.745], [2.831, 4.691, 0.005], [9.221, 3.6, 1.305], [1.138, 8.206, 1.773], [7.321, 0.893, 1.012], [9.115, 1.47, 5.756], [9.34, 8.52, 9.723], [3.435, 7.233, 1.235], [5.812, 4.576, 8.003], [0.734, 8.751, 7.495], [0.796, 3.042, 6.233], [7.275, 3.907, 3.541], [8.317, 8.339, 6.74], [1.032, 6.783, 4.815], [7.297, 1.063, 3.619], [6.354, 6.142, 2.313], [2.366, 0.222, 1.842], [5.694, 3.583, 5.462], [6.059, 7.462, 7.651], [3.257, 7.153, 7.23]], "Sn": [[0.003, 7.221, 3.02], [3.009, 8.947, 2.308], [7.68, 8.052, 8.693], [6.456, 7.966, 5.62], [5.492, 5.039, 4.07], [3.567, 0.062, 5.444], [8.505, 9.957, 0.295], [2.989, 6.94, 5.288], [10.225, 7.778, 6.186], [4.946, 2.904, 7.311], [1.375, 0.098, 7.813], [0.318, 1.689, 4.636], [9.707, 2.727, 7.322], [3.274, 2.155, 2.481], [7.336, 2.38, 5.091]], "Zn": [[0.684, 8.346, 9.52], [4.337, 8.73, 7.809], [6.674, 5.23, 9.657], [5.804, 0.303, 2.497], [8.711, 1.772, 2.266], [4.131, 5.774, 8.259], [8.642, 9.944, 3.745], [4.634, 5.02, 0.985], [8.869, 4.921, 4.582], [9.458, 2.594, 10.194], [6.129, 2.316, 0.339], [7.327, 5.297, 7.033], [3.959, 0.578, 9.853]]}}, "structure_relaxed_by_dft": {"cubic_cell_side_angstrom": 10.501, "positions_angstrom": {"Ga": [[1.17, 0.851, 0.435], [7.698, 4.669, 2.03], [5.027, 7.971, 0.31], [2.038, 3.526, 9.236], [2.448, 3.512, 5.715], [6.932, 1.056, 8.301], [1.952, 6.133, 0.697], [10.107, 5.625, 8.654], [7.339, 7.572, 2.219], [0.352, 3.802, 2.371]], "O": [[1.47, 0.335, 5.631], [2.164, 1.712, 9.346], [7.65, 6.202, 5.238], [3.358, 10.325, 7.412], [4.813, 9.176, 1.802], [6.613, 3.986, 0.611], [4.472, 9.121, 9.525], [0.067, 3.8, 8.962], [4.25, 0.821, 3.665], [8.719, 6.247, 2.426], [9.731, 8.533, 4.338], [5.002, 6.749, 4.752], [8.288, 6.0, 8.861], [10.221, 0.915, 8.189], [8.915, 8.839, 1.981], [3.056, 3.992, 7.673], [8.319, 3.842, 6.415], [0.88, 5.557, 2.109], [6.914, 8.733, 3.648], [1.683, 9.903, 9.792], [10.209, 5.998, 6.845], [5.154, 6.271, 9.969], [9.988, 0.838, 3.146], [9.973, 3.668, 4.001], [5.214, 9.372, 5.939], [9.802, 0.857, 0.414], [4.239, 3.903, 2.503], [6.956, 8.096, 0.402], [7.303, 9.964, 9.02], [0.86, 6.439, 9.706], [3.234, 4.953, 4.892], [5.296, 1.738, 8.981], [1.425, 2.694, 1.29], [3.605, 2.062, 6.025], [6.36, 1.538, 6.624], [4.295, 1.523, 0.908], [1.951, 2.705, 3.933], [2.963, 8.757, 4.291], [8.079, 2.445, 8.801], [2.9, 4.744, 10.318], [9.15, 3.517, 1.461], [1.144, 8.157, 1.594], [7.174, 0.765, 1.105], [9.05, 1.467, 5.745], [9.336, 8.504, 9.629], [3.446, 7.079, 1.327], [5.697, 4.523, 8.078], [0.859, 8.705, 7.476], [0.759, 3.011, 6.305], [7.066, 3.773, 3.521], [8.378, 8.508, 6.671], [1.016, 6.833, 4.69], [7.257, 1.008, 3.732], [6.162, 5.98, 2.325], [2.138, 0.268, 1.964], [5.699, 3.793, 5.582], [6.161, 7.335, 7.482], [3.273, 7.066, 7.199]], "Sn": [[10.39, 7.318, 2.847], [2.9, 8.924, 2.255], [7.731, 7.997, 8.549], [6.585, 7.946, 5.472], [5.274, 4.895, 3.937], [3.594, 0.058, 5.396], [8.411, 9.845, 0.316], [3.002, 6.91, 5.255], [10.257, 7.874, 6.112], [4.867, 2.874, 7.314], [1.451, 0.136, 7.81], [0.298, 1.732, 4.676], [9.597, 2.595, 7.404], [3.17, 2.094, 2.425], [7.332, 2.47, 5.097]], "Zn": [[0.748, 8.315, 9.522], [4.429, 8.615, 7.696], [6.751, 5.114, 9.597], [5.846, 0.04, 2.717], [8.52, 1.744, 2.256], [4.024, 5.732, 8.411], [8.625, 9.981, 3.712], [4.667, 5.051, 0.958], [9.346, 5.059, 5.207], [9.311, 2.641, 10.259], [5.974, 2.205, 0.389], [6.911, 5.263, 6.768], [3.886, 0.421, 9.794]]}}, "run_times": ["r²SCAN response to a field in our DFT code, 4 runs (96 to 103 atoms): 25 to 30 s each on one H100."]}